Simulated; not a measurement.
{"formula": "Ti2AlB2", "space_group": "Cmmm", "property": "plasma frequency and Fermi velocity", "method": {"name": "r²SCAN", "program": "The DFT code and BoltzTraP2 26.3.1", "known_error": "In our tests on 28 metals, its plasma frequencies missed the measured ones by 13% in the median and were mostly too high, most of all in the magnets Fe and FeSn, at 1.7 and 2.6 times the measured."}, "notes": ["BoltzTraP2 interpolated the bands from 600 irreducible k-points. The sums over the Fermi surface are at 300 K, without spin–orbit coupling. The plasma frequency is Drude's, unscreened. All electrons are taken to have one mean free path λ, which isn't calculated. Correlations that make electrons heavier are left out."], "structure": {"cell": {"a": 3.041, "b": 11.283, "c": 3.301}, "sites": [["Ti", "4i", 0, 0.144, 0], ["Al", "2c", 0.5, 0, 0.5], ["B", "4j", 0, 0.2897, 0.5]], "relaxed_in": "r²SCAN", "starting_structure": "a calculated one from the Alexandria database"}, "values": {"plasma_frequency_eV": 3.42, "rms_fermi_velocity_1e5_m_per_s": 3.98, "resistivity_times_mean_free_path_1e-16_ohm_m2": 17.6, "lowest_plasma_frequency_eV": 2.71, "highest_plasma_frequency_eV": 3.74, "resistivity_times_mean_free_path_along_best_axis_1e-16_ohm_m2": 13.1, "resistivity_times_mean_free_path_along_worst_axis_1e-16_ohm_m2": 30.8}, "ground_state": {"method": "r²SCAN", "program": "dft", "energy_above_hull_meV_per_atom": 24, "magnetic_order": "none"}, "notes_on_the_results": {"notes": ["The plasma frequency is 3.74 eV along a, 3.71 along c and 2.71 along b, with a root mean square of 3.42. On their own k-mesh, these sums have 0.32 states per eV and atom at the Fermi level.", "The resistivity times λ is 13.1 × 10⁻¹⁶ Ω m² along c, 16.4 along a and 30.8 along b, with a harmonic mean of 17.6."]}, "run_times": {"this_property": ["r²SCAN single point with band energies, 3 runs (5 atoms, 864 k-points): from 9 s (bands at 240 k-points) to 11 s (bands at 320 k-points) on 4 vCPUs (AMD EPYC), summing to 31 s.", "BoltzTraP2, band interpolation and Boltzmann transport, 2 runs (5 atoms, 3 bands): 5 s (240 irreducible k-points) and 6 s (600 irreducible k-points) on 4 vCPUs (Intel Xeon).", "Together these used 2.8 vCPU-minutes."]}}